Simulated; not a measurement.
{"formula": "NiSi", "space_group": "Pnma", "property": "the elastic constants, and the bulk, shear and Young's moduli", "method": {"name": "small strains, starting from the crystal as relaxed in MS2", "program": "VASP 6.6.1", "run_in": "MS2", "as_run": ["VASP strained the relaxed crystal, in MS2."], "in_general": "The cell is strained slightly along each independent direction, its atoms are relaxed, and the elastic constants are read from the stresses, in the ground state's own method and magnetic order. The moduli are Hill's means for a dense polycrystal at 0 K. They say how a perfect crystal gives at first, and nothing of when it yields or breaks. Our DFT code, VASP or ABINIT gives the forces and stresses, and our own scripts fit the constants to them. Outside our DFT code they also relax the atoms, and they correct VASP's stress for its cutoff."}, "notes": ["VASP strained the relaxed crystal, in MS2."], "caution": "Some of these results are doubtful; see the notes after them.", "values": {"bulk_modulus_in_GPa": 181, "shear_modulus_in_GPa": 89, "Young's_modulus_in_GPa": 230}, "structure": {"cell": {"a": 5.115, "b": 3.35, "c": 5.522}, "sites": [["Ni", "4c", 0.0089, 0.25, 0.1864], ["Si", "4c", 0.1781, 0.25, 0.5862]], "relaxed_in": "MS2", "starting_structure": "a measured one from the Crystallography Open Database"}, "notes_on_the_results": {"notes": ["Elastic constants in GPa (atoms relaxed under strains of about 2%, x along a and y in the plane of a and b): C₁₁ = 287, C₁₂ = 178, C₁₃ = 96.2, C₂₂ = 245, C₂₃ = 157, C₃₃ = 251, C₄₄ = 118, C₅₅ = 143, C₆₆ = 143.", "A polycrystal, by Hill's mean: bulk modulus 181 GPa, shear modulus 89.3 GPa, Young's modulus 230 GPa, Poisson's ratio 0.29. The crystal is so anisotropic that the mean is only a rough guide, since Reuss's and Voigt's bounds put the shear modulus between 74.4 and 104 GPa."]}, "run_times": {"this_calculation": ["The learned potential PET-OMat, finite-difference Hessian to precondition DFT's relaxation, 6 runs (8 atoms): 11 to 17 s each on 4 vCPUs (AMD EPYC), summing to 87 s.", "VASP, MS2 relaxation in a fixed cell for the elastic constants, 6 runs (8 atoms, 3,120 k-points): from 29 min to 89 min (both of those: 4 steps) on 32 vCPUs, summing to 4.3 h.", "Together these used 137 vCPU-hours."]}}